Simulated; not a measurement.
{"material": "amorphous SiO₂/largely crystalline HfO₂ with an oxide layer of 75% Lu and 25% W", "family": "dipole layers between amorphous silica and largely crystalline hafnia", "design": {"dopant": "W", "codopant": "Lu", "share": 75}, "added_cations_1e14_per_cm2": {"Lu": 5.44, "W": 1.81}, "method": "Learned potentials made this structure. NEP89 quenched the two films, and PET-MAD relaxed them, and then, with every mass set to 25 u, melted the middle of the stack at 5000 K, held it at 3200 K for 4.5 ps, cooled it to 1400 K in 9 ps and then to 100 K, and relaxed it. r²SCAN at 500 eV (PAW, Γ point, dipole correction) then relaxed it for up to 12 steps, towards 0.12 eV/Å. Atoms tagged 0 stayed where the potentials put them, and those tagged 2 moved as one body. The undoped stacks' and crystalline oxides' values were calculated beforehand in the DFT code, with the same PAW files. A threshold shift is the vacuum step of a blank, which is the same stack with a layer of HfO₂, less this stack's.", "check_against_measurements": "This method missed its check: for six elements, differences between mean shifts were 0.32 V off, where 0.25 was allowed and predicting no change gives 0.44. That supports a large change's direction, and not its size. The other quantities are unchecked. No measured shift was compared for Lu. No measured shift was compared for W.", "limits": "There is no silicon channel, gate metal or fixed charge, and the layer was put at the interface by hand. The potentials have no explicit long-range electrostatics. PET-MAD's energies favour large dipoles more than r²SCAN's do, so it probably exaggerates differences between layers. The slab's free faces can set its gap. The melt's height is fixed by an assumed volume for each oxide, which the added thickness mostly repeats.", "note": "This is one small glass. Its step scatters from glass to glass by 0.6 to 1.2 V, depending on the layer, so only the mean of many is a prediction. A state's shares are as the DFT code divides it among the atoms, and another division would give other shares.", "zero_of_the_shifts": "The blank only adds HfO₂ to HfO₂, which should shift nothing, yet its vacuum step lies 0.26 ± 0.05 V from that of the stack with no layer, for an unknown cause. So the zero of these shifts is unsure by about that much, and those from the blank were mostly more negative than the measured ones. This layer's mean shift is negative from the blank and positive from the stack with no layer, so the calculation doesn't show which way it moves a threshold.", "threshold_shift_of_all_cells_V": {"mean": -0.104, "standard_error": 0.07, "cells": 127, "mean_from_the_stack_with_no_layer": 0.164}, "left_out_of_the_mean_because": "the gap was under 0.2 eV", "r2SCAN": {"vacuum_step_hafnia_less_silica_eV": -4.049, "slab_gap_eV": 0.023, "highest_filled_state_shares": {"O": 0.96, "Si": 0.04, "Hf": 0.0, "W": 0.0, "Lu": 0.0}, "lowest_empty_state_shares": {"O": 0.38, "Si": 0.0, "Hf": 0.03, "W": 0.55, "Lu": 0.03}, "threshold_shift_V": 3.098, "largest_force_left_eV_per_angstrom": 0.14, "dopants": {"Lu": {"effective_coordination_number": 4.5, "oxygen_bond_angstrom": 2.144, "share_of_its_oxygens_on_Si": 0.64, "share_of_its_oxygens_on_Hf": 0.2}, "W": {"effective_coordination_number": 4.47, "oxygen_bond_angstrom": 1.848, "share_of_its_oxygens_on_Si": 0.2, "share_of_its_oxygens_on_Hf": 0.4}}, "Si_O_Si_bridges": 41, "oxygens_on_one_Si": 14, "O_O_bonds": 0}, "structure_from_the_learned_potentials": {"cell_angstrom": [10.5, 10.5, 29.0], "elements": "O O O O Si O O Si O O O Si O O Si O O Si O O O O O O O O O O Si O Si O Si O O Si O Si O O O O Si O Si O O Si O O Si Si Si O O Si O O O O O Si Si O Si Si O Si Si Si O O O O O O O O O O Hf Hf Hf Hf Hf O Hf O O Hf Hf O O O O O O O O Hf O O O Hf Hf O Hf O O Hf Hf O Hf O O Hf O O O O O O Hf O O Hf Hf Hf O O Hf Hf Hf O Hf O O O O O O O O O W Lu O O Lu Lu O O O W Lu O O O O O O O O O Lu Lu O", "tags": "01000010101100001000110010110110011101110110101010101000111111100011011021212121222121112212122222112212122111122221211112211211211122221111122111111111111111111111111", "positions_angstrom": [[1.927, 1.31, 7.485], [1.566, 7.416, 13.119], [3.949, 4.829, 5.714], [0.362, 1.265, 5.364], [1.901, 1.433, 5.852], [4.692, 8.739, 5.23], [5.339, 6.688, 11.789], [2.369, 4.428, 5.844], [0.267, 3.513, 11.98], [0.579, 6.617, 7.288], [0.26, 10.197, 14.659], [6.401, 5.443, 11.726], [9.398, 4.539, 7.065], [5.057, 4.369, 7.915], [8.849, 8.543, 5.91], [2.846, 0.21, 5.338], [0.943, 4.925, 14.008], [0.757, 1.27, 8.602], [10.086, 7.746, 5.189], [2.122, 8.178, 5.709], [8.77, 3.078, 10.57], [5.915, 4.239, 12.641], [7.41, 8.107, 5.277], [7.438, 3.297, 8.29], [5.382, 2.693, 9.849], [5.612, 6.641, 6.524], [5.11, 8.057, 9.521], [2.852, 3.551, 12.85], [5.364, 5.053, 6.484], [4.02, 8.891, 15.503], [5.297, 1.192, 10.399], [6.166, 9.104, 7.348], [8.04, 3.655, 6.813], [3.921, 1.184, 11.32], [10.479, 4.908, 9.414], [1.628, 7.158, 11.46], [9.86, 1.13, 7.797], [10.249, 3.566, 10.333], [6.515, 0.779, 11.331], [1.545, 5.561, 11.461], [2.357, 2.89, 5.291], [1.071, 10.446, 9.533], [0.441, 0.384, 16.262], [6.804, 4.389, 6.003], [3.552, 10.441, 12.224], [1.598, 4.3, 7.3], [7.955, 8.654, 13.492], [5.981, 8.136, 6.04], [9.857, 10.436, 11.56], [1.528, 5.65, 5.089], [8.176, 7.108, 13.63], [9.491, 1.085, 6.21], [6.126, 3.873, 9.064], [8.904, 10.156, 5.758], [3.611, 9.394, 7.536], [0.962, 7.053, 5.771], [7.766, 6.126, 12.42], [3.015, 7.475, 10.782], [0.53, 8.155, 10.857], [0.741, 2.494, 9.636], [6.546, 5.026, 10.157], [0.659, 9.802, 10.945], [4.563, 7.836, 11.009], [8.875, 8.168, 7.484], [4.966, 9.235, 8.427], [0.256, 5.11, 7.803], [4.514, 9.166, 11.946], [1.557, 4.348, 12.521], [3.306, 9.262, 5.937], [0.785, 6.536, 14.305], [5.088, 0.145, 9.201], [8.444, 2.309, 5.99], [2.442, 6.626, 23.849], [2.549, 0.293, 19.999], [2.438, 1.377, 23.852], [4.512, 0.342, 17.634], [5.94, 9.066, 23.907], [2.468, 2.82, 20.168], [4.187, 1.416, 21.897], [4.134, 8.401, 18.174], [9.44, 5.255, 22.377], [4.19, 2.67, 23.481], [0.691, 7.918, 23.479], [9.578, 4.301, 18.523], [7.689, 7.919, 23.479], [3.601, 0.19, 13.845], [0.649, 7.008, 19.789], [9.507, 2.839, 20.016], [7.689, 1.419, 21.896], [0.69, 2.668, 23.48], [0.702, 1.726, 19.786], [2.44, 9.067, 23.911], [0.604, 0.483, 18.179], [0.692, 4.14, 22.091], [0.686, 1.418, 21.895], [2.44, 3.818, 23.909], [9.439, 6.623, 23.849], [7.687, 6.668, 21.894], [5.935, 5.518, 20.116], [2.308, 9.527, 18.426], [5.938, 6.625, 23.849], [9.44, 3.814, 23.902], [9.366, 8.052, 20.012], [2.442, 0.005, 22.382], [9.321, 9.587, 18.578], [5.94, 1.376, 23.852], [5.94, 5.255, 22.378], [0.803, 5.636, 18.334], [9.369, 5.54, 20.148], [7.677, 6.924, 19.715], [4.192, 1.714, 19.796], [7.69, 9.392, 22.091], [5.94, 0.005, 22.381], [9.44, 9.063, 23.902], [5.94, 3.817, 23.906], [7.752, 1.786, 19.812], [4.188, 6.666, 21.892], [7.877, 4.096, 14.535], [7.628, 8.381, 18.187], [4.14, 3.145, 18.29], [5.919, 8.042, 20.013], [4.19, 4.14, 22.092], [4.19, 7.917, 23.479], [9.477, 0.318, 20.226], [2.032, 10.244, 16.4], [7.69, 2.67, 23.48], [5.981, 9.519, 18.608], [5.909, 4.218, 18.546], [4.19, 9.39, 22.092], [2.502, 5.552, 20.289], [2.44, 4.296, 18.738], [4.14, 6.987, 19.794], [9.442, 0.005, 22.379], [0.694, 9.391, 22.093], [2.44, 5.254, 22.379], [7.689, 4.141, 22.09], [5.687, 0.219, 20.195], [0.627, 8.453, 18.27], [5.933, 2.773, 20.035], [7.677, 5.701, 17.993], [9.398, 4.54, 16.425], [9.44, 1.373, 23.852], [0.689, 6.666, 21.895], [2.415, 8.077, 19.978], [4.592, 0.225, 15.709], [8.559, 10.254, 14.644], [0.799, 3.169, 18.303], [4.002, 5.716, 18.151], [2.033, 9.224, 14.383], [4.514, 3.783, 14.063], [7.718, 3.228, 18.321], [9.708, 6.795, 14.158], [1.966, 9.979, 12.063], [7.642, 5.078, 15.97], [3.597, 6.9, 16.277], [1.546, 7.201, 15.558], [9.456, 10.126, 16.618], [6.305, 10.449, 15.53], [7.575, 0.368, 18.435], [7.361, 6.646, 15.082], [4.45, 1.973, 15.389], [0.265, 1.943, 15.903], [6.048, 4.38, 16.434], [8.679, 1.628, 13.752], [9.872, 3.164, 14.537], [8.397, 1.39, 11.665], [3.992, 5.511, 14.961]]}, "structure_after_r2SCAN": {"cell_angstrom": [10.5, 10.5, 29.0], "elements": "O O O O Si O O Si O O O Si O O Si O O Si O O O O O O O O O O Si O Si O Si O O Si O Si O O O O Si O Si O O Si O O Si Si Si O O Si O O O O O Si Si O Si Si O Si Si Si O O O O O O O O O O Hf Hf Hf Hf Hf O Hf O O Hf Hf O O O O O O O O Hf O O O Hf Hf O Hf O O Hf Hf O Hf O O Hf O O O O O O Hf O O Hf Hf Hf O O Hf Hf Hf O Hf O O O O O O O O O W Lu O O Lu Lu O O O W Lu O O O O O O O O O Lu Lu O", "tags": "01000010101100001000110010110110011101110110101010101000111111100011011021212121222121112212122222112212122111122221211112211211211122221111122111111111111111111111111", "positions_angstrom": [[1.927, 1.31, 7.485], [1.279, 7.398, 13.062], [3.949, 4.829, 5.714], [0.362, 1.265, 5.364], [1.901, 1.433, 5.852], [4.692, 8.739, 5.23], [5.687, 6.916, 11.791], [2.369, 4.428, 5.844], [0.098, 3.503, 12.015], [0.579, 6.617, 7.288], [-0.139, 10.142, 14.395], [6.43, 5.47, 11.612], [9.398, 4.539, 7.065], [5.057, 4.369, 7.915], [8.849, 8.543, 5.91], [2.846, 0.21, 5.338], [0.734, 4.899, 14.027], [0.757, 1.27, 8.602], [10.086, 7.746, 5.189], [2.122, 8.178, 5.709], [8.701, 3.084, 10.512], [5.693, 4.352, 12.447], [7.41, 8.107, 5.277], [7.438, 3.297, 8.29], [5.399, 2.71, 9.866], [5.612, 6.641, 6.524], [5.0, 8.103, 9.56], [2.643, 3.35, 12.967], [5.364, 5.053, 6.484], [3.706, 9.01, 15.386], [5.21, 1.205, 10.369], [6.166, 9.104, 7.348], [8.04, 3.655, 6.813], [3.766, 1.176, 11.177], [10.489, 4.88, 9.417], [1.655, 7.02, 11.469], [9.86, 1.13, 7.797], [10.192, 3.559, 10.332], [6.362, 0.751, 11.375], [1.532, 5.43, 11.518], [2.357, 2.89, 5.291], [1.084, 10.4, 9.446], [-0.109, 0.367, 15.941], [6.804, 4.389, 6.003], [3.392, 10.466, 12.124], [1.598, 4.3, 7.3], [7.77, 8.492, 13.205], [5.981, 8.136, 6.04], [9.738, 10.112, 11.343], [1.528, 5.65, 5.089], [8.074, 6.984, 13.488], [9.491, 1.085, 6.21], [6.124, 3.878, 9.04], [8.904, 10.156, 5.758], [3.611, 9.394, 7.536], [0.962, 7.053, 5.771], [7.897, 5.843, 12.356], [3.169, 7.242, 11.104], [0.71, 7.985, 10.609], [0.684, 2.429, 9.711], [6.543, 5.089, 10.052], [0.618, 9.622, 10.762], [4.633, 7.885, 11.099], [8.875, 8.168, 7.484], [4.966, 9.235, 8.427], [0.256, 5.11, 7.803], [4.442, 9.243, 11.981], [1.426, 4.255, 12.614], [3.306, 9.262, 5.937], [0.595, 6.507, 14.29], [5.116, 0.176, 9.148], [8.444, 2.309, 5.99], [1.801, 6.632, 23.592], [1.929, 0.281, 19.739], [1.797, 1.382, 23.594], [4.116, 0.437, 17.405], [5.299, 9.072, 23.65], [1.856, 2.812, 19.902], [3.546, 1.422, 21.64], [3.52, 8.461, 18.002], [8.8, 5.261, 22.12], [3.549, 2.675, 23.224], [0.05, 7.924, 23.222], [8.962, 4.299, 18.288], [7.048, 7.925, 23.222], [3.316, 0.3, 13.738], [-0.013, 7.012, 19.536], [8.855, 2.829, 19.757], [7.048, 1.425, 21.639], [0.049, 2.674, 23.223], [0.071, 1.72, 19.527], [1.8, 9.072, 23.654], [-0.045, 0.461, 17.968], [0.051, 4.146, 21.834], [0.045, 1.423, 21.638], [1.799, 3.823, 23.652], [8.798, 6.629, 23.592], [7.046, 6.674, 21.637], [5.296, 5.514, 19.881], [1.643, 9.493, 18.172], [5.297, 6.631, 23.592], [8.799, 3.82, 23.645], [8.714, 8.07, 19.754], [1.801, 0.011, 22.125], [8.692, 9.599, 18.275], [5.299, 1.382, 23.594], [5.299, 5.261, 22.121], [0.151, 5.623, 18.127], [8.744, 5.544, 19.939], [7.046, 6.929, 19.464], [3.576, 1.706, 19.495], [7.049, 9.397, 21.834], [5.299, 0.011, 22.124], [8.8, 9.069, 23.645], [5.3, 3.823, 23.649], [7.105, 1.784, 19.535], [3.547, 6.672, 21.635], [7.177, 3.691, 14.637], [6.981, 8.363, 17.92], [3.504, 3.158, 18.025], [5.299, 8.036, 19.802], [3.549, 4.145, 21.835], [3.549, 7.923, 23.222], [8.841, 0.309, 19.98], [1.465, 10.266, 16.24], [7.049, 2.675, 23.223], [5.368, 9.516, 18.394], [5.261, 4.235, 18.288], [3.549, 9.395, 21.835], [1.885, 5.531, 20.044], [1.807, 4.295, 18.48], [3.5, 7.005, 19.548], [8.801, 0.01, 22.122], [0.053, 9.397, 21.836], [1.799, 5.26, 22.122], [7.048, 4.147, 21.833], [5.106, 0.234, 19.975], [-0.029, 8.427, 18.026], [5.292, 2.77, 19.772], [7.124, 5.678, 17.812], [8.887, 4.552, 16.23], [8.799, 1.378, 23.595], [0.048, 6.672, 21.638], [1.756, 8.053, 19.745], [4.354, 0.341, 15.473], [8.16, 10.23, 14.216], [0.174, 3.154, 18.067], [3.396, 5.739, 17.919], [1.722, 9.269, 14.228], [4.391, 3.944, 13.964], [7.064, 3.22, 18.022], [9.517, 6.788, 14.229], [1.847, 9.902, 11.953], [7.121, 5.032, 15.818], [3.447, 6.923, 15.984], [1.354, 7.23, 15.521], [8.914, 10.098, 16.3], [6.048, 10.512, 15.226], [6.979, 0.362, 18.175], [7.064, 6.519, 14.791], [4.271, 2.097, 15.251], [-0.328, 1.925, 15.598], [5.33, 4.667, 16.249], [8.466, 1.541, 13.233], [9.32, 3.158, 14.16], [8.344, 1.161, 11.157], [3.596, 5.773, 14.402]]}, "run_times": ["melt and quench of 2 cells with the learned potential PET-MAD, 64 runs (167 atoms): 3,317 to 6,830 s each on 4 vCPUs (AMD EPYC).", "r²SCAN relaxation, 128 runs (167 atoms): 148 to 882 s each on 16 vCPUs (AMD EPYC, Intel Xeon).", "HSE06 single point, 4 runs (167 atoms): 535 to 853 s each on 16 vCPUs (AMD EPYC, Intel Xeon)."]}